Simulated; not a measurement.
{"formula": "Ba4AgInI2", "space_group": "P2/m", "property": "band gap", "method": {"name": "HSE06, without phonons or spin–orbit coupling", "program": "dft", "known_error": "In our tests HSE06 closed several narrow gaps, of up to 0.3 eV, and an optical one of 0.75 eV. A zero can also be false where the real crystal has a lower symmetry."}, "notes": ["The calculation keeps the crystal's symmetry, so it could miss a gap that needs orbitals or charges to order, or atoms to pair."], "caution": "Some of these results are doubtful; see the notes after them.", "structure": {"cell": {"a": 8.346, "b": 4.739, "c": 9.287, "beta": 106.98}, "sites": [["Ba", "2m", 0.2508, 0, 0.7681], ["Ba", "2n", 0.2401, 0.5, 0.2243], ["Ag", "1a", 0, 0, 0], ["In", "1e", 0.5, 0.5, 0], ["I", "1f", 0, 0.5, 0.5], ["I", "1g", 0.5, 0, 0.5]], "relaxed_in": "r²SCAN+rVV10", "starting_structure": "a calculated one from the Alexandria database"}, "values": {"band_gap_eV": 0.0}, "ground_state": {"method": "r²SCAN+rVV10", "program": "dft", "energy_above_hull_meV_per_atom": 77, "band_gap_eV": 0.0, "band_gap_with_spin_orbit_eV": 0.0, "magnetic_order": "ferromagnetic", "kind_of_order_is_decided_in_this_method": false}, "notes_on_the_results": {"notes": ["HSE06 loses the moments that r²SCAN+rVV10 has, so its result is for a state without any.", "The remaining notes are on the crystal's structure and ground state.", "The magnetic order is undecided, since no order with opposed spins was tried. DFT often gives a metal weak moments that the real one lacks, so this one's may not be real."]}, "run_times": {"this_property": ["HSE06 single point with band energies (8 atoms, 50 k-points, bands at 14 k-points, spin-polarised): 2.8 min on 16 vCPUs (Intel Xeon).", "PBEsol+U single point (8 atoms, 9 k-points, spin-polarised): 11 s on 4 vCPUs (Intel Xeon).", "HSE06 single point (8 atoms, 50 k-points, spin-polarised): 15 min on 16 vCPUs (Intel Xeon).", "Together these used 4.8 vCPU-hours."]}}